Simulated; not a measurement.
{"formula": "La7Bi2SbN2", "space_group": "I4/mmm", "property": "orbital make-up of the electronic states", "method": {"name": "r²SCAN+rVV10, with Löwdin's projections of the states", "program": "our DFT code", "known_error": "In our tests on 61 crystals, our DFT code and VASP agreed within 0.05 eV on a centre and 1 point on a share nine times in ten, but another choice of orbitals often changes a share by 10 to 60% of itself, and typically moves a centre by 0.1 eV, or by 0.3 for an early metal's d and 0.7 for a metal's p."}, "notes": ["Our DFT code projects the states on free atoms' orbitals, made orthogonal by Löwdin's method, and our own script averages over energy, so counts and shares are approximate.", "A shell's centre is the mean energy of the middle 80% of its filled states, over all its element's atoms, and its marks are the means around their 10% and 90% points. Its count includes its share of the bonds, so a formally empty shell has one too.", "What a shell has below the lowest energy that is counted, as in the 2s bands of N, O and F, is left out, so its count can be short.", "Energies are from the Fermi level, and states are counted down to −12 eV, or −17 for Bi 6s and Sb 5s. A shell may have gaps between its marks, so its centre is a mean and needn't be a level. Weight in a distant band can pull a mark far out, and the centre too.", "Densities of states are of both spins, and are converged to about 5%, except beside narrow peaks and in dips. Those at the Fermi level are averaged over about 0.1 eV, so beside a steep edge they take in its tail.", "The rest of the states lies in shells that aren't named, such as most elements' outer s, or in no orbital, as between the atoms. Most metals' empty p shells aren't projected on, so their neighbours' counts and shares take in part of that weight.", "The d shell of La is wide enough to take in part of the neighbours' states, so its weight in the filled states and at the Fermi level can be too high.", "The f shell of La is empty in the free atom, so its count is mixed in from other states, and its weight in the filled states and at the Fermi level depends much on the projection.", "These states are calculated without spin–orbit coupling, which would split Bi 6p and Sb 5p."], "values": {"filled_shells": {"La 5d": {"electrons_per_atom": 2.0, "centre_eV": -2.2, "lower_mark_eV": -5.2, "upper_mark_eV": -0.2}, "La 4f": {"electrons_per_atom": 0.2, "centre_eV": -2.01, "lower_mark_eV": -3.8, "upper_mark_eV": -0.2}, "Bi 6s": {"electrons_per_atom": 1.6, "centre_eV": -11.01, "lower_mark_eV": -11.1, "upper_mark_eV": -10.9}, "Bi 6p": {"electrons_per_atom": 3.8, "centre_eV": -2.54, "lower_mark_eV": -3.5, "upper_mark_eV": -1.9}, "Sb 5s": {"electrons_per_atom": 1.5, "centre_eV": -9.63, "lower_mark_eV": -9.7, "upper_mark_eV": -9.5}, "Sb 5p": {"electrons_per_atom": 3.5, "centre_eV": -3.0, "lower_mark_eV": -3.7, "upper_mark_eV": -2.1}, "N 2p": {"electrons_per_atom": 3.8, "centre_eV": -3.42, "lower_mark_eV": -4.3, "upper_mark_eV": -2.4}}, "states_at_the_fermi_level_per_eV_per_atom": 0.8, "mean_states_per_eV_per_atom_in_ranges_from_the_fermi_level": {"−1.5 to 0 eV": 0.34, "−0.3 to 0 eV": 0.66, "0 to 0.3 eV": 0.76, "0 to 1.5 eV": 1.16}, "shares_at_the_fermi_level_percent": {"La 5d": 79, "La 4f": 10, "Bi 6p": 2, "Sb 5p": 2, "N 2p": 2, "the rest": 5}, "states_at_the_fermi_level_per_eV_per_atom_of_its_element": {"La 5d": 1.08, "La 4f": 0.14, "Bi 6s": 0.006, "Bi 6p": 0.12, "Sb 5s": 0.009, "Sb 5p": 0.15, "N 2p": 0.075}}, "structure": {"cell": {"a": 5.027, "c": 26.842}, "sites": [["La", "2a", 0, 0, 0], ["La", "4e", 0, 0, 0.191], ["La", "8g", 0, 0.5, 0.0885], ["Bi", "4e", 0, 0, 0.3185], ["Sb", "2b", 0, 0, 0.5], ["N", "4e", 0, 0, 0.1013]], "relaxed_in": "r²SCAN+rVV10", "starting_structure": "a calculated one from the Alexandria database"}, "ground_state": {"method": "r²SCAN+rVV10", "program": "our DFT code", "energy_above_hull_meV_per_atom": 36, "magnetic_order": "none"}, "notes_on_the_results": {"notes": ["Within 1.5 eV of the Fermi level the density of states, per eV and atom and averaged over about 0.1 eV, is highest (2.96) at the upper end of that range. Within 1.5 eV of the Fermi level it is lowest (0.006) at −1.35 eV."]}, "run_times": {"this_property": ["Our DFT code, r²SCAN+rVV10 single point with density of states (12 atoms, 7×7×7 k-mesh, 13×13×13 k-mesh for the density of states): 58 s on 16 vCPUs (AMD EPYC)."]}}